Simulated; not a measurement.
{"formula": "YbOsF6", "space_group": "Fm-3m", "property": "altermagnetism and spin splitting", "method": {"name": "r²SCAN", "program": "dft", "known_error": "Its classing of a given order agreed with a second analysis for all 137 antiferromagnets in our tests, so it is as sure as the calculated order and structure."}, "notes": ["These values belong to the calculated collinear order, which may well not be the real one, and another order would have others.", "The values leave out spin–orbit coupling.", "The remaining notes are on the crystal's structure and ground state.", "r²SCAN binds trivalent Yb too weakly, by about 0.6 eV for each Yb atom beyond its usual error, and divalent YbCl₂ by 0.4, in our tests against measurement. It also puts Yb's filled 4f levels too high, which narrows the gap of a compound of divalent Yb or closes it.", "The magnetic orders were compared without spin–orbit coupling, which is strong on Os, and can change which is lowest.", "r²SCAN can give a metal moments that are too large, or that the real one lacks, and can choose the wrong order."], "caution": "The crystal's structure or ground state is in some doubt; see the notes after the results.", "structure": {"cell": {"a": 8.346}, "sites": [["Yb", "4a", 0, 0, 0], ["Os", "4b", 0.5, 0.5, 0.5], ["F", "24e", 0.2621, 0, 0]], "relaxed_in": "r²SCAN", "starting_structure": "a calculated one from the Alexandria database"}, "values": {"is_altermagnet": false, "largest_spin_moment_within_a_sphere_μB": 0.74}, "ground_state": {"method": "r²SCAN", "program": "dft", "energy_above_hull_meV_per_atom": 155, "magnetic_order": "antiferromagnetic"}, "notes_on_the_results": {"notes": ["In the calculated order, Os spins are opposed in half of the Os–Os pairs at 5.90 Å and in 2/3 at 8.35 Å. In the calculated order, Yb spins are opposed in half of the Yb–Yb pairs at 5.90 Å and in 2/3 at 8.35 Å. The real crystal's pattern can be another.", "It isn't an altermagnet, since a translation takes one spin's atoms to the other's, which makes the two spins' bands the same at every k-point. None of the orders that were searched is one.", "The remaining notes are on the crystal's structure and ground state.", "In its magnetic order, a distortion strains the crystal by up to 0.7% and shifts atoms by up to 0.02 Å, which is averaged out in the structure that is given.", "With an open 4f shell on Yb, the crystal may really have a gap: in our tests r²SCAN left none in NaYbS₂, to which HSE06 gave 2.2 eV.", "Spin–orbit coupling takes the ground state's density of states at the Fermi level from 0.76 to 1.30 per eV per atom. So large a change may come from a sharp peak, and is then unreliable."]}}